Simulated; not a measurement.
{"fragment": "SiH2I2", "formula": "SiH2I2", "covered_by": "Si*, 18 in the cell, or 11.8 a nm²", "face": "TaSi₂(10-12)", "about": "Part of a network of reactions for the thermal atomic layer deposition of TaSi2 on itself. The slab was cut from the crystal at rev-vdW-DF2's lattice (a = 4.800, c = 6.586 Å), and is 7.6 Å thick, with its lowest 52% of atoms held and Si outermost. In rev-vdW-DF2 it had the lowest surface energy of 24 endings of 6 low-index faces that aren't polar, each in its smallest cell, at chemical potentials midway between those of the film's equilibria with its two neighbouring solids. In rev-vdW-DF2's tests of this slab with Cl, CO and an adatom, a finer k-mesh than the energies' moved an energy of adsorption by up to 0.009 eV (0.6%), a wider cell (where the site was the same) by 0.01 eV (0.7%), and more held layers by 0.06 eV (3.8%), where the percentages are of those energies' mean size.", "method": "Plane-wave PAW DFT in our DFT code. rev-vdW-DF2 made the structures and vibrations, from starts that learned potentials proposed, and r²SCAN+rVV10, optB88-vdW and RPBE are single points on those structures. optB88-vdW is close kin to rev-vdW-DF2, so their agreement shows little. RPBE has no dispersion, so it binds large fragments too weakly, to the slab and to each other. A star marks what is adsorbed. Energies are electronic, with no zero-point energy unless they say so. PET-MAD ran with D3 dispersion. The slab is Ta27Si60, with its lowest 45 atoms held, in a cell of 1.53 nm² by 27.5 Å, with a dipole correction. Its k-mesh is 2×2 shifted for structures and 3×3 shifted for energies, which are extrapolated from a Gaussian smearing of 0.2 eV. Each energy had a search for lower electronic states. rev-vdW-DF2's also tested for a magnet, and the other methods have spin only where it found one. In a bond or a structure the slab's atoms are marked (s) and the layer's (l), and z is from the slab's highest atom under the layer alone. Atoms count as bonded within 1.22 times the sum of their covalent radii plus 0.1 Å, and hollows of different stacking aren't told apart. Wavenumbers are with the slab held still, so by the reduced mass the stretch of a bond to one of its atoms is too low, by up to about half where that atom is much the lighter. The layer is held still too, so the stretch of a heavy atom's bond to one of its light atoms can be several times too low. The layer serves as the surface. Its atoms stay near their places in the lowest arrangement found in which all touch the slab, and none of the slab's moves by over about 1.8 Å. Each energy is taken against that layer alone. Whatever the equation names is added to the whole layer. Whether such a layer would form, or last at a process's temperature, isn't tested here.", "the_layer_alone_in_rev-vdW-DF2": {"copies_by_their_bonds": {"Si to 1 Si and 1 Ta": 5, "Si to 3 Si and 1 Ta": 4, "Si to 2 Si and 2 Ta": 4, "Si to 1 Si": 2, "Si to 4 Si and 2 Ta": 1, "Si to 1 Si and 2 Ta": 1, "no bond to the slab": 1}, "contacts_of_bonding_length_between_copies": {"Si–Si": 20}, "it_rebuilds_the_face": "It moves atoms of the slab by up to about 1.6 Å."}, "known_errors": ["Against 9 binding energies of H, O and small molecules on Ru, Rh and Ir, derived from measurements, the mean absolute error was 0.33 eV (29% of the mean size) in rev-vdW-DF2, 0.49 (43%) in r²SCAN+rVV10, 0.33 (29%) in optB88-vdW and 0.29 (25%) in RPBE. In rev-vdW-DF2, all of them were too strong. RPBE's error is mostly that of NH₃ and two alkanes, which it binds too weakly or not at all. In rev-vdW-DF2, 7 differences between them of over 0.2 eV (0.61 on average) were 25% off, and 100% had the right sign. So rev-vdW-DF2 missed our pass mark (0.2 eV and 25%, with differences under 50% off and 85% right in sign). Trends between faces are barely tested. No measured case had a halogen, a precursor or a large ligand, or was on Mo or a compound.", "That check is of clean faces. Among spectators only two values were checked, water's binding among O on Ru and CO's barrier to burning among O on Rh (with 0.44 of a layer, against the measured 0.5), and the mean absolute error was 0.18 eV (20% of the mean size) in rev-vdW-DF2, 0.33 (37%) in r²SCAN+rVV10, 0.18 (21%) in optB88-vdW and 0.27 (30%) in RPBE. These are too few for a pass.", "A lower arrangement may exist. A fragment that is no step's reactant has seldom had such a start.", "Of 161 random states and tops on covered faces, a search twice as long from another seed found one lower by over 0.1 eV for 29 (18%), by 1.12 eV at most, and only a higher one for 25. It found one for 1 of the 2 that had none.", "In 14 random cases with no spin in the narrower cells, VASP's r²SCAN+rVV10 gave the saddles' heights over their two ends within 0.008 eV of this program's on average (1.0% of their mean size), and 0.04 eV at worst."], "search": "The learned potential PET-MAD relaxed 112 starts, and then 64 changes to the lowest. The starts brought the free molecule down onto the layer, so a lower form may lie behind a barrier. Another learned potential relaxed the lowest again, with more starts. DFT relaxed 5 of the proposed structures.", "reaction": "SiH2I2(g) → SiH2I2*", "its_energy_eV": {"covered": {"rev-vdW-DF2": -0.7, "r²SCAN+rVV10": -0.68, "optB88-vdW": -0.82, "RPBE": 0.3, "range": "1.12 eV, 179% of their mean size (0.14 eV without RPBE)", "signs": "differ, but only by RPBE's"}, "clean": {"rev-vdW-DF2": -1.16, "r²SCAN+rVV10": -1.15, "optB88-vdW": -1.14, "RPBE": 0.06}}, "rise_from_the_clean_face_eV": {"rev-vdW-DF2": 0.46, "r²SCAN+rVV10": 0.47, "optB88-vdW": 0.32, "RPBE": 0.24, "range": "0.23 eV, 62% of their mean size (0.15 eV without RPBE)", "signs": "agree"}, "in_rev-vdW-DF2": {"bonded": "no bond to the slab", "bonded_on_the_clean_face": "I to 1 Si and 1 Ta; Si to 1 Si; I to 1 Ta", "bonds_to_the_slab_Å": "none, and the nearest contact is 3.17 Å", "own_bonds_Å": {"I1–Si2": 2.47, "Si2–H3": 1.49, "Si2–H4": 1.49, "Si2–I5": 2.47}, "bader_charge_e": -0.01, "bader_charges_e": {"I1": -0.49, "Si2": 2.22, "H3": -0.63, "H4": -0.62, "I5": -0.5}, "work_function_eV": {"the_layer_alone": 4.92, "with_it": 4.8}, "wavenumbers_cm-1": "13 16 21 30 36 74 87 300 359 463 623 734 877 2145 2181", "structure_Å": "I1 0.00 0.00 2.82; Si2 2.22 0.77 3.57; H3 2.65 1.91 2.71; H4 2.11 1.16 5.01; I5 3.93 -1.01 3.41"}, "notes": ["SiH2I2* is bound differently on the clean face (I to 1 Si and 1 Ta; Si to 1 Si; I to 1 Ta), so the two faces' values are of unlike states."], "doubts": ["Some of these results are doubtful; see the notes after them."], "notes_on_the_results": {"doubts": ["In rev-vdW-DF2 3 of 5 starts of SiH2I2* on the clean face didn't stay as they were. The lowest of those became SiHI* + H* + I*, 0.74 eV below the given state, which may be short-lived.", "On PET-MAD 26 of 112 starts of SiH2I2* on the clean face broke up, so it may split as it lands. Its state is only the lowest that stayed whole."]}, "run_times": ["a search for a fragment's layers with the learned potential PET-MAD (120 atoms): 3,167 s on 16 vCPUs (AMD EPYC).", "anneals by molecular dynamics, and relaxations with a learned potential, and not DFT (105 atoms): 94 s on one shared H100.", "relaxations with a learned potential, and not DFT, 2 runs (105 to 110 atoms): 2 to 7 s each on one shared H100.", "rev-vdW-DF2 relaxation of a slab in our DFT code, 9 runs (105 to 110 atoms): 73 to 651 s each on 16 vCPUs (AMD EPYC, Intel Xeon).", "rev-vdW-DF2 single point on a slab in our DFT code, with a search for lower electronic states, 4 runs (105 to 110 atoms): 32 to 478 s each on 16 vCPUs (AMD EPYC).", "a search for a fragment's poses with the learned potential PET-MAD (110 atoms): 1,155 s on 16 vCPUs (Intel Xeon).", "r²SCAN+rVV10 single point on a slab in our DFT code, with a search for lower electronic states, 2 runs (105 to 110 atoms): 314 to 628 s each on 16 vCPUs (AMD EPYC, Intel Xeon).", "optB88-vdW single point on a slab in our DFT code, with a search for lower electronic states, 2 runs (105 to 110 atoms): 74 to 138 s each on 16 vCPUs (AMD EPYC).", "RPBE single point on a slab in our DFT code, with a search for lower electronic states, 2 runs (105 to 110 atoms): 79 to 96 s each on 16 vCPUs (AMD EPYC).", "rev-vdW-DF2 force constants of an adsorbate by finite differences in our DFT code (110 atoms): 524 s on 16 vCPUs (AMD EPYC)."]}